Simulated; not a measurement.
{"formula": "Tl2Sr(SeO4)2", "space_group": "R-3m", "property": "orbital make-up of the electronic states", "method": {"name": "r²SCAN, with Löwdin's projections of the states", "program": "our DFT code", "known_error": "In our tests on 61 crystals, our DFT code and VASP agreed within 0.05 eV on a centre and 1 point on a share nine times in ten, but another choice of orbitals often changes a share by 10 to 60% of itself, and typically moves a centre by 0.1 eV, or by 0.3 for an early metal's d and 0.7 for a metal's p."}, "notes": ["Our DFT code projects the states on free atoms' orbitals, made orthogonal by Löwdin's method, and our own script averages over energy, so counts and shares are approximate.", "A shell's centre is the mean energy of the middle 80% of its filled states, over all its element's atoms, and its marks are the means around their 10% and 90% points. Its count includes its share of the bonds, so a formally empty shell has one too.", "What a shell has below the lowest energy that is counted, as in the 2s bands of N, O and F, is left out, so its count can be short.", "Energies are from the valence-band top, and states are counted down to −12 eV, or −17 for Tl 6s. A shell may have gaps between its marks, so its centre is a mean and needn't be a level. Weight in a distant band can pull a mark far out, and the centre too.", "The shares of the highest filled and the lowest empty state are means over any states that are degenerate with them. Those within 0.3 eV can differ, since a flatter band nearby can outweigh that state.", "The rest of the states lies in shells that aren't named, such as most elements' outer s, or in no orbital, as between the atoms. At the lowest empty state it is so large that the named shells are a poor description. Most metals' empty p shells aren't projected on, so their neighbours' counts and shares take in part of that weight.", "The empty d shell of Sr is projected on for the shares, and not for the counts.", "The d shell of Sr is wide enough to take in part of the neighbours' states, so its weight in the filled states can be too high.", "These states are calculated without spin–orbit coupling, which would split Se 4p and Tl 6p.", "The remaining notes are on the crystal's structure and ground state.", "The gap in r²SCAN is typically 20 to 30% too narrow, by our tests."], "structure": {"cell": {"a": 5.749, "c": 22.287}, "sites": [["Tl", "6c", 0, 0, 0.2017], ["Sr", "3a", 0, 0, 0], ["Se", "6c", 0, 0, 0.3954], ["O", "6c", 0, 0, 0.3216], ["O", "18h", 0.1566, 0.8434, 0.5802]], "relaxed_in": "r²SCAN", "starting_structure": "a calculated one from the Materials Cloud three-dimensional crystals database, as copied in the data set Massive Atomic Diversity"}, "values": {"filled_shells": {"Tl 6s": {"electrons_per_atom": 1.8, "centre_eV": -1.79, "lower_mark_eV": -4.5, "upper_mark_eV": -0.1}, "Tl 6p": {"electrons_per_atom": 0.5, "centre_eV": -2.9, "lower_mark_eV": -6.6, "upper_mark_eV": -0.9}, "Se 4p": {"electrons_per_atom": 1.4, "centre_eV": -5.18, "lower_mark_eV": -5.5, "upper_mark_eV": -3.9}, "O 2p": {"electrons_per_atom": 4.9, "centre_eV": -2.08, "lower_mark_eV": -5.6, "upper_mark_eV": -0.4}}, "shares_within_0.3_eV_of_the_valence_band_top_percent": {"O 2p": 61, "Tl 6s": 35, "Tl 6p": 1, "the rest": 2}, "shares_within_0.3_eV_of_the_conduction_band_bottom_percent": {"Tl 6p": 34, "O 2p": 26, "Tl 6s": 1, "Sr 4d": 1, "Se 4p": 1, "the rest": 37}, "shares_of_the_highest_filled_state_percent": {"O 2p": 57, "Tl 6s": 40, "Sr 4d": 1, "Se 4p": 1, "the rest": 2}, "shares_of_the_lowest_empty_state_percent": {"Tl 6p": 29, "O 2p": 26, "Tl 6s": 2, "Sr 4d": 1, "the rest": 42}}, "ground_state": {"method": "r²SCAN", "program": "our DFT code", "energy_above_hull_meV_per_atom": 0, "magnetic_order": "none"}, "run_times": {"this_property": ["Our DFT code, r²SCAN single point with density of states, 2 runs (13 atoms, 5×5×5 k-mesh, 12×12×12 k-mesh for the density of states): 13 to 17 s each on 16 vCPUs (AMD EPYC).", "Of these, the runs added for the analysis of the shells (methods run: r²SCAN) used 3.5 vCPU-minutes.", "Of these, the runs added for the analysis of the band edges (methods run: r²SCAN) used 4.5 vCPU-minutes.", "A calculation may also rest on runs that weren't added for it."]}}